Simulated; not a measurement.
{"formula": "La8Ir2Pt3", "space_group": "C2/m", "property": "relaxed structure and formation energy", "method": {"name": "r²SCAN", "program": "our DFT code", "known_error": "On alloys and other crystals with few anions or none in our tests, it missed measured formation enthalpies by 0.05 eV per atom and volumes by 1.5% on average. Its competing phases and elements may have used any of our builds. Put on one zero, their energies agreed within 0.13 meV per atom in nine of ten, but about one magnetic run in fifty ended in another state."}, "notes": ["A learned potential took the relaxation's first steps, and DFT finished it. No distortion of lower symmetry was looked for, except any that an order of spins or orbitals brings, so the crystal may be unstable against one.", "The values with spin–orbit coupling rest on a further run, with no atom moved. All the others leave it out. In our tests on six compounds, our DFT code and VASP differed by 0.01 eV per atom on average in the coupling's effect on the formation energy.", "The hull is built from a list of measured and predicted phases of these elements, in the same method. Most of those were relaxed by a learned potential and then loosely by DFT, which in a few left the potential's cell as it was.", "In our tests the cohesive energies of 22 transition metals missed by 0.4 eV per atom on average, and a compound carries its elements' errors in proportion.", "The states at the Fermi level are averaged over about 0.1 eV.", "A label such as La1 counts that element's sites, in the structure's order.", "The formation energy is relative to double hcp La, fcc Ir and fcc Pt.", "Our list of phases has no other structure of this formula, so none was compared."], "values": {"formation_energy_eV_per_atom": -0.893, "energy_above_hull_meV_per_atom": 29, "cohesive_energy_eV_per_atom": 5.72, "band_gap_eV": 0.0, "states_at_fermi_level_per_eV_per_atom": 0.78, "unenhanced_sommerfeld_coefficient_mJ_per_K2_per_mol_of_atoms": 1.84, "density_g_per_cm3": 8.13, "volume_Å3_per_atom": 32.71, "magnetic_order": "none", "formation_energy_with_spin_orbit_eV_per_atom": -0.861, "band_gap_with_spin_orbit_eV": 0.0, "states_at_fermi_level_with_spin_orbit_per_eV_per_atom": 0.78, "dimensions_of_bonding": 3, "is_polar": false, "nearest_neighbours_Å": {"La–Ir": 2.82, "La–Pt": 2.91}, "neighbours": {"La1": "1 Ir at 2.93 Å and 3 Pt (2 at 2.95 and 1 at 2.99 Å)", "La2": "1 Ir at 2.82 Å and 2 Pt at 2.91 Å", "La3": "2 Ir at 2.89 and 2.92 Å, 2 Pt at 2.95 and 3.01 Å and 5 La at 3.93 to 4.09 Å", "Ir": "6 La at 2.82 to 2.93 Å [octahedron, angles 85 to 101°]", "Pt1": "6 La (2 at 2.99 and 4 at 3.01 Å) [octahedron, angles 85 to 95°]", "Pt2": "6 La (2 at 2.91 and 4 at 2.95 Å) [octahedron, angles 85 to 99°]"}, "lowest_mixture_of_other_formulas": [{"formula": "La4Pt3", "space_group": "R-3c", "share_of_atoms": 0.538, "formation_energy_eV_per_atom": -1.126, "structure_is_from": "Alexandria"}, {"formula": "La2Ir", "space_group": "Pnma", "share_of_atoms": 0.462, "formation_energy_eV_per_atom": -0.685, "structure_is_from": "Alexandria"}], "energy_above_that_mixture_meV_per_atom": 29}, "structure": {"cell": {"a": 14.79, "b": 8.56, "c": 7.145, "beta": 109.91}, "sites": [["La", "4i", 0.1214, 0, 0.7404], ["La", "4i", 0.3731, 0, 0.2807], ["La", "8j", 0.1312, 0.2374, 0.2687], ["Ir", "4i", 0.2539, 0, 0.5154], ["Pt", "2a", 0, 0, 0], ["Pt", "4h", 0, 0.2521, 0.5]], "relaxed_in": "r²SCAN", "before_relaxation": {"source": "a calculated one from the Alexandria database", "space_group": "C2/m", "cell": {"a": 14.82, "b": 8.583, "c": 7.11, "beta": 110}, "sites": [["La", "4i", 0.1215, 0, 0.7402], ["La", "4i", 0.3733, 0, 0.2781], ["La", "8j", 0.1311, 0.2385, 0.267], ["Ir", "4i", 0.2536, 0, 0.5141], ["Pt", "2a", 0, 0, 0], ["Pt", "4h", 0, 0.2528, 0.5]]}}, "notes_on_the_results": {"notes": ["No lower state came from starting with parallel or opposed spins."]}, "run_times": {"relaxation_and_ground_state": ["The learned potential PET-MAD, first guess at the structure, which DFT may not use (13 atoms): 15 s on 4 vCPUs (AMD EPYC).", "Our DFT code, r²SCAN single point, 2 runs (13 atoms): 23 s (80 k-points, light settings) and 69 s (30 k-points, spin-polarised) on 4 vCPUs (AMD EPYC).", "Our DFT code, r²SCAN single point, 20 runs (13 atoms): from 20 s to 93 s (both of those: 80 k-points, spin-polarised, light settings) on 16 vCPUs (AMD EPYC), summing to 11 min.", "Our DFT code, r²SCAN relaxation (13 atoms, 105 k-points, 6 steps): 26 s on 16 vCPUs (AMD EPYC).", "Our DFT code, r²SCAN single point with band energies (13 atoms, 120 k-points, bands at 150 k-points): 38 s on 16 vCPUs (AMD EPYC).", "Our DFT code, r²SCAN single point with density of states (13 atoms, 50 k-points, 400-point k-mesh for the density of states): 22 s on 16 vCPUs (AMD EPYC).", "Our DFT code, r²SCAN+SOC single point with density of states (13 atoms, 50 k-points, 400-point k-mesh for the density of states): 87 s on 16 vCPUs (AMD EPYC).", "Together these used 3.9 vCPU-hours."]}}